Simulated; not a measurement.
{"formula": "BaYAgSe2S", "space_group": "Cmcm", "property": "surface energy and band edges", "of": {"face": "(1 3 0)", "termination": "Ag, with BaS at 0.60 Å beneath it as cut"}, "method": {"name": "r²SCAN+rVV10 on a slab, with HSE06 for the band edges that are marked so", "program": "dft", "known_error": "In our tests on ten faces, ionisation energies were on average 0.4 eV off in HSE06 and 0.8 in r²SCAN, and up to 1.1 and 1.7 too low (MgO), and seven faces' affinities 0.3 and 0.4 eV off on average, and up to 0.9 and 1.2; the surface energy is untested."}, "notes": ["The cut breaks 4.1 Ba–Se (3.41 Å), 4.1 Y–Se (2.91 Å), 2.0 Ag–S (2.54 Å) and 2.0 Ba–S (3.15 Å) bonds per nm², besides 4.1 Ag–Y (3.38 Å) contacts, for the two new faces together.", "The slab is bare and stoichiometric. A learned potential (PET-OMat) chose its cut and starting positions, from which r²SCAN+rVV10 relaxed it, with its middle held. A reconstruction may have been missed.", "The remaining notes are on the crystal's structure and ground state.", "r²SCAN+rVV10 puts Cu's and Ag's filled d levels too high, so such a compound's gap is typically 0.6 to 1.1 eV too narrow, and can close."], "structure": {"cell": {"a": 4.218, "b": 13.945, "c": 10.44}, "sites": [["Ag", "4c", 0, 0.4714, 0.25], ["Ba", "4c", 0, 0.7413, 0.25], ["Y", "4a", 0, 0, 0], ["Se", "8f", 0, 0.361, 0.0488], ["S", "4c", 0, 0.0733, 0.25]], "relaxed_in": "r²SCAN+rVV10", "starting_structure": "a calculated one from the Open Quantum Materials Database", "slab": {"atoms": 72, "thickness_A": 18.7, "surface_cell": {"a": 9.41, "b": 10.44, "gamma": 90.0}}}, "values": {"surface_energy_J_per_m2": 0.62, "ionisation_energy_eV": 4.46, "electron_affinity_eV": 2.81, "ionisation_energy_hse06_eV": 4.74, "electron_affinity_hse06_eV": 2.58, "gap_at_face_eV": 1.66, "tensile_surface_stress_averaged_over_directions_N_per_m": 0.7, "outer_atoms_move_out_from_slab_middle_A": {"Ag": -0.3}}, "ground_state": {"method": "r²SCAN+rVV10", "program": "dft", "energy_above_hull_meV_per_atom": 0, "magnetic_order": "none"}, "run_times": {"this_property": ["The learned potential PET-OMat, first guess at the structure, which DFT may not use (12 atoms): 8 s on 4 vCPUs (Intel Xeon).", "The learned potential PET-OMat, screening and relaxations of candidate slabs, 3 runs (at most 128 atoms): from 42 s (1 face) to 7.0 min (14 faces) on 16 vCPUs, summing to 9.0 min.", "r²SCAN+rVV10 relaxation in a fixed cell, 6 runs (cell with vacuum): from 22 s (24 atoms, 8 k-points, 4 steps) to 65 s (72 atoms, 4 k-points, 5 steps) on 16 vCPUs (AMD EPYC), summing to 4.0 min.", "r²SCAN+rVV10 single point, 6 runs (cell with vacuum): from 21 s (48 atoms, 4 k-points) to 57 s (72 atoms, 6 k-points) on 16 vCPUs (AMD EPYC), summing to 3.6 min.", "r²SCAN+rVV10 single point, 6 runs: from 12 s (12 atoms, 48 k-points) to 47 s (24 atoms, 10 k-points, cell with vacuum) on 4 vCPUs (AMD EPYC), summing to 2.7 min.", "r²SCAN+rVV10 single point with band energies, 3 runs (cell with vacuum): from 1.9 min (48 atoms, 10 k-points, bands at 21 k-points) to 2.1 min (72 atoms, 6 k-points, bands at 12 k-points) on 16 vCPUs (AMD EPYC), summing to 6.0 min.", "r²SCAN+rVV10 single point with band energies, 2 runs (12 atoms, bands at 1 k-point): 12 s (24 k-points) and 13 s (48 k-points) on 4 vCPUs (AMD EPYC).", "HSE06 single point with band energies (12 atoms, 48 k-points, bands at 1 k-point): 41 s on 16 vCPUs (AMD EPYC).", "HSE06 single point, 3 runs (cell with vacuum): from 46 s (24 atoms, 3 k-points) to 3.4 min (48 atoms, 4 k-points) on 16 vCPUs (AMD EPYC), summing to 5.0 min.", "Together these used 7.8 vCPU-hours.", "These runs were for 3 cuts of its faces together."]}}